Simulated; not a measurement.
{"formula": "Bi6GaO12", "space_group": "R-3", "property": "plasma frequency and Fermi velocity", "method": {"name": "r²SCAN", "program": "The DFT code and BoltzTraP2 26.3.1", "known_error": "In our tests on 28 metals, its plasma frequencies missed the measured ones by 13% in the median and were mostly too high, most of all in the magnets Fe and FeSn, at 1.7 and 2.6 times the measured."}, "notes": ["BoltzTraP2 interpolated the bands from 376 irreducible k-points. The sums over the Fermi surface are at 300 K, without spin–orbit coupling. The plasma frequency is Drude's, unscreened. All electrons are taken to have one mean free path λ, which isn't calculated. Correlations that make electrons heavier are left out.", "These are the figures of the magnetic order that is given, and can change much with that order.", "The remaining notes are on the crystal's structure and ground state.", "Without a U, r²SCAN can turn an insulating oxide or halide with moments into a metal.", "r²SCAN can give a metal moments that are too large, or that the real one lacks, and can choose the wrong order."], "caution": "The crystal's structure or ground state is in some doubt; see the notes after the results.", "structure": {"cell": {"a": 10.014, "c": 9.49}, "sites": [["Bi", "18f", 0.0525, 0.2554, 0.6674], ["Ga", "3a", 0, 0, 0], ["O", "18f", 0.0398, 0.2121, 0.3862], ["O", "18f", 0.0486, 0.1912, 0.8896]], "relaxed_in": "r²SCAN", "starting_structure": "a calculated one from the Alexandria database"}, "values": {"plasma_frequency_eV": 1.4, "rms_fermi_velocity_1e5_m_per_s": 1.4, "resistivity_times_mean_free_path_1e-16_ohm_m2": 37.6, "lowest_plasma_frequency_eV": 1.16, "highest_plasma_frequency_eV": 1.5, "resistivity_times_mean_free_path_along_best_axis_1e-16_ohm_m2": 33.9, "resistivity_times_mean_free_path_along_worst_axis_1e-16_ohm_m2": 48.2, "spin_polarisation_of_current_percent": -2}, "ground_state": {"method": "r²SCAN", "program": "dft", "energy_above_hull_meV_per_atom": 141, "magnetic_order": "ferromagnetic", "kind_of_order_is_decided_in_this_method": false}, "notes_on_the_results": {"notes": ["The plasma frequency is 1.50 eV in the ab plane and 1.16 along c, with a root mean square of 1.40.", "The resistivity times λ is 33.9 × 10⁻¹⁶ Ω m² in the ab plane and 48.2 along c, with a harmonic mean of 37.6.", "The mean plasma frequency is 0.98 eV for the majority spin and 1.00 eV for the minority spin, which add in squares. In these sums the two spins have 0.31 and 0.25 states per eV and atom, with root-mean-square velocities of 1.30 and 1.50 × 10⁵ m/s. With one relaxation time, the current's spin polarisation is 2%, in favour of the minority spin.", "The remaining notes are on the crystal's structure and ground state.", "The magnetic order is undecided, since the lowest states are too close to rank with confidence.", "By the formula's charges, its Bi has a partly filled s shell, so in the real crystal those ions may split into two valences, and have no moments. In our tests the lowest forms of BaBiO₃, SrBiO₃ and BiO₂ had two Bi sites and no moments."]}, "run_times": {"this_property": ["r²SCAN single point with band energies, 5 runs (19 atoms, 325 k-points, spin-polarised): from 23 s (bands at 50 k-points) to 98 s (bands at 320 k-points) on 16 vCPUs (AMD EPYC), summing to 5.0 min.", "BoltzTraP2, band interpolation and Boltzmann transport, 3 runs (19 atoms, 10 bands): from 3 s (50 irreducible k-points) to 5 s (376 irreducible k-points) on 4 vCPUs (AMD EPYC), summing to 11 s.", "Together these used 80 vCPU-minutes."]}}